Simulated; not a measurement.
{"formula": "LiEu2Si3", "space_group": "C2/m", "property": "magnetic moments under pressure", "method": {"name": "r²SCAN, from cells of slightly less and more volume with the shape and atoms relaxed, at 0 K", "program": "dft", "known_error": "In our tests of r²SCAN on three strongly magnetic metals, the net moment's fall with pressure was within 12% of the measured one in two of them, but three times too small in YFe₂, and in 29 crystals whose d ln m/d ln V was 1 or more, another meta-GGA found no magnetic order in half, and typically differed by a factor of two in the rest."}, "notes": ["The remaining notes are on the crystal's structure and ground state.", "r²SCAN puts Eu's filled 4f levels too high, which narrows the gap of a compound of divalent Eu or closes it, and its volume can be 5% too small.", "r²SCAN can choose the wrong magnetic order in a metal."], "structure": {"cell": {"a": 15.327, "b": 4.505, "c": 7.788, "beta": 104.73}, "sites": [["Li", "4i", 0.2134, 0, 0.2705], ["Eu", "4i", 0.3771, 0, 0.0635], ["Eu", "4i", 0.3872, 0, 0.5692], ["Si", "4i", 0.044, 0, 0.1467], ["Si", "4i", 0.0462, 0, 0.6488], ["Si", "4i", 0.2037, 0, 0.7141]], "relaxed_in": "r²SCAN", "starting_structure": "a calculated one from the Materials Project"}, "values": {"log_moment_slope_with_log_volume": 0.02, "hydrostatic_bulk_modulus_GPa": 55.0}, "ground_state": {"method": "r²SCAN", "program": "dft", "energy_above_hull_meV_per_atom": 0, "magnetic_order": "antiferromagnetic"}, "notes_on_the_results": {"notes": ["With 2% less and more volume (steps of 0.02 in ln V), and the shape and atoms relaxed, in the same magnetic order, the pressure changes by +1.15 and −1.06 GPa, which is a bulk modulus of 55.0 GPa. Each 1% of volume changes a by 0.33%, b by 0.34% and c by 0.33%, and the angles too.", "The integral of the spin density's size, which is 2.38 μB per atom, changes by −0.05% when squeezed and by +0.04% when stretched, so d ln m/d ln V is 0.02."]}, "run_times": {"this_property": ["r²SCAN relaxation in a fixed cell, 7 runs (24 atoms, 196 k-points, spin-polarised): from 74 s (2 steps) to 2.6 min (5 steps) on 16 vCPUs (AMD EPYC), summing to 13 min."]}}